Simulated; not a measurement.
{"formula": "CaLaIrGe2", "space_group": "C2/m", "property": "Bader charges", "method": {"name": "r²SCAN, with Bader's analysis of the density", "program": "our DFT code", "known_error": "In our tests on over 100 crystals, our DFT code's and VASP's mean charges of an element differed by 0.01 e in the median, and by about 0.3 e at most, in perchlorates, where our DFT code's match a calculation with all the electrons."}, "notes": ["Sites are numbered by element in the order of the structure's list, and are given only where an element's atoms differ by 0.05 e or more.", "A Bader charge is not an oxidation state: in a salt it's usually smaller, and in an alloy it also counts how the atoms share the space.", "Our own script averages the atoms' charges, and gives any maximum of the density on a bond between two like atoms of a non-metal or metalloid to those atoms.", "Electrons between the atoms, as in an electride, count as an atom's unless the density has a maximum there.", "The values leave out spin–orbit coupling."], "values": {"mean_charges_e": {"Ca": 1.38, "La": 1.42, "Ir": -1.45, "Ge": -0.67}, "charges_of_unlike_sites_e": {"Ge1": -0.23, "Ge2": -1.11}, "mean_basin_volumes_Å3": {"Ca": 13.9, "La": 23.7, "Ir": 26.9, "Ge": 24.7}}, "structure": {"cell": {"a": 11.102, "b": 4.339, "c": 10.619, "beta": 117.04}, "sites": [["Ca", "4i", 0.0092, 0, 0.3366], ["La", "4i", 0.1945, 0, 0.1186], ["Ir", "4i", 0.2748, 0, 0.6631], ["Ge", "4i", 0.3321, 0, 0.4474], ["Ge", "4i", 0.4892, 0, 0.1195]], "relaxed_in": "r²SCAN", "starting_structure": "a calculated one, made by putting other elements into a structure from the Materials Project or the Crystallography Open Database and relaxing it with the learned potential PET-OMat"}, "ground_state": {"method": "r²SCAN", "program": "our DFT code", "energy_above_hull_meV_per_atom": 56, "magnetic_order": "none"}, "run_times": {"this_property": ["Our DFT code, r²SCAN single point with Bader charges (10 atoms, 480 k-points): 22 s on 16 vCPUs (AMD EPYC)."]}}